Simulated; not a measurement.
{"formula": "Sc2O2Te", "space_group": "I4/mmm", "property": "surface energy and band edges", "of": {"face": "(1 0 3)", "termination": "O, with Sc2Te at 0.67 Å beneath it as cut"}, "method": {"name": "r²SCAN on a slab, with HSE06 for the band edges that are marked so", "program": "dft", "known_error": "In our tests on ten faces, ionisation energies were on average 0.4 eV off in HSE06 and 0.8 in r²SCAN, and up to 1.1 and 1.7 too low (MgO), and seven faces' affinities 0.3 and 0.4 eV off on average, and up to 0.9 and 1.2; the surface energy is untested."}, "notes": ["The band edges given are the crystal's own.", "The surface stress is rough: in our test on one face of a metal, it went from 0.8 to 1.9 N/m with the mesh and the thickness.", "The cut breaks 13.3 Sc–Te (3.28 Å) and 6.6 Sc–O (2.09 Å) bonds per nm², for the two new faces together.", "The slab is bare and stoichiometric. A learned potential (PET-OMat) chose its cut and starting positions, from which r²SCAN relaxed it, with its middle held. A reconstruction may have been missed.", "The values leave out spin–orbit coupling."], "caution": "Some of these results are doubtful; see the notes after them.", "values": {"surface_energy_J_per_m2": 0.73, "ionisation_energy_eV": 4.28, "electron_affinity_eV": 3.92, "ionisation_energy_hse06_eV": 4.5, "electron_affinity_hse06_eV": 3.95, "work_function_eV": 3.88, "gap_at_face_eV": 0.0, "tensile_surface_stress_averaged_over_directions_N_per_m": 1.5, "outer_atoms_move_out_from_slab_middle_A": {"O": -0.03}}, "structure": {"cell": {"a": 3.712, "c": 11.776}, "sites": [["Sc", "4e", 0, 0, 0.3325], ["O", "4d", 0, 0.5, 0.25], ["Te", "2a", 0, 0, 0]], "relaxed_in": "r²SCAN", "starting_structure": "a calculated one from the Alexandria database", "slab": {"atoms": 40, "thickness_A": 21.6, "surface_cell": {"a": 3.71, "b": 8.31, "gamma": 102.9}}}, "ground_state": {"method": "r²SCAN", "program": "dft", "energy_above_hull_meV_per_atom": 47, "magnetic_order": "none"}, "notes_on_the_results": {"notes": ["The face has states of its own at the Fermi level. Moments or a larger reconstruction could open a gap and lower the energy.", "HSE06 was run on a mesh that is coarse for a slab with no gap, so its band edges are less sure.", "The remaining notes are on the crystal's structure and ground state.", "Learned potentials relaxed some other structures of this formula and put them higher, and DFT didn't calculate them, so one may still be lower.", "In r²SCAN, a gap as narrow as this crystal's is often half the real one, or less."]}, "run_times": {"this_property": ["The learned potential PET-OMat, first guess at the structure, which DFT may not use (5 atoms): 7 s on 4 vCPUs (Intel Xeon).", "The learned potential PET-OMat, screening and relaxations of candidate slabs, 3 runs (at most 128 atoms): from 78 s (1 face) to 3.5 min (12 faces) on 16 vCPUs, summing to 6.1 min.", "r²SCAN relaxation in a fixed cell, 7 runs (cell with vacuum): from 13 s (30 atoms, 25 k-points, 5 steps) to 2.6 min (90 atoms, 6 k-points, 9 steps) on 16 vCPUs, summing to 6.4 min.", "r²SCAN single point, 6 runs (cell with vacuum): from 15 s (30 atoms, 36 k-points) to 83 s (40 atoms, 105 k-points) on 16 vCPUs, summing to 3.8 min.", "r²SCAN single point, 5 runs: from 11 s (10 atoms, 6×6×6 k-mesh) to 54 s (5 atoms, 2,625 k-points) on 4 vCPUs (Intel Xeon), summing to 2.6 min.", "r²SCAN single point with band energies, 3 runs (cell with vacuum): from 35 s (40 atoms, 36 k-points, bands at 28 k-points) to 2.2 min (90 atoms, 12 k-points, bands at 17 k-points) on 16 vCPUs, summing to 4.2 min.", "r²SCAN single point with band energies (5 atoms, 243 k-points, bands at 1 k-point): 5 s on 4 vCPUs (Intel Xeon).", "HSE06 single point with band energies (5 atoms, 243 k-points, bands at 3 k-points): 9 s on 16 vCPUs (AMD EPYC).", "HSE06 single point, 2 runs (30 atoms, cell with vacuum): 60 s (16 k-points) and 1.8 min (18 k-points) on 16 vCPUs.", "Together these used 6.4 vCPU-hours.", "These runs were for 3 cuts of its faces together."]}}